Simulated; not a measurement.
{"reaction": "MoCl3(NMe2)2 → MoCl3(NMe2) + NMe2", "what": "Loss of NMe2 from trichlorobis(dimethylamido)molybdenum as a radical, in the gas", "ligands": {"NMe2": "dimethylamido"}, "about": "Each species is calculated as one uncharged molecule in vacuum, in its lowest form found, whatever its form in a real solid, liquid or vapour. Molecules are chosen to fill series, and some have never been made.", "series": ["Loss of X from MoCl3X2 as a radical, in the gas", "Loss of NMe2 from Mo(NMe2)ₙCl₅₋ₙ as a radical, in the gas"], "method": {"program": "The DFT code, in Gaussian basis sets, with all electrons and scalar relativity (X2C).", "structures": "Shapes, conformers and spins were searched with the learned potential OrbMol-v2. The lowest few of each spin were then relaxed in PBE0-D3(BJ), which also gave the harmonic vibrations. That used x2c-TZVPPall on C and H, and the energies' basis on other atoms.", "energies": "Single points on those structures, each with a search for lower electronic states, in x2c-TZVPPall (quadruple zeta from K on) with added diffuse functions, and with no counterpoise correction. Open shells are unrestricted, and so is a singlet where that lowers it. Each species has the spin that is lowest in ωB97M-V, which is the main method. ωB97M(2) is a double hybrid. Its second-order term can fail badly for a partly filled d shell, above all in the first row.", "CCSD(T)": "On restricted Hartree–Fock orbitals, in x2c-TZVPPall, plus MP2's change on going to x2c-QZVPPall with added diffuse functions. Hf to Hg instead have cc-pwCVTZ-PP and cc-pwCVQZ-PP, with core potentials. The valence is correlated, with any shells just under it, and the rest is frozen. It isn't extrapolated to a complete basis.", "thermal_terms": "An ideal gas at 1 bar, of rigid rotors with PBE0-D3(BJ)'s unscaled harmonic vibrations. The entropy of modes under about 100 cm⁻¹ is damped by Grimme's formula. Only one conformer counts, so entropies and free energies of floppy molecules are rough. All the methods share these terms, and the spin–orbit shift.", "charges_and_bond_orders": "Intrinsic charges and spin populations come from the DFT code's own form of intrinsic atomic orbitals, and bond orders are Wiberg–Mayer indices in similar orbitals.", "spin_orbit_coupling": "Its shift is that of self-consistent two-component PBE0, in a triple-zeta basis with spin–orbit core potentials on heavy atoms. A light degenerate radical has its first-order lowering instead, and a free F, Cl or Br atom has its hydride's shift plus that lowering (an atom's from the DFT code's built-in PBE atom)."}, "check_against_measurements": "This reaction counts as unchecked, as the check had too few cases like it. On 30 measured transition metals' bond enthalpies (nearly all to F, Cl or methyl, and none of them to Zr or Hf), ωB97M-V is off by a mean of 18 kJ/mol (4.8%), and passes the marks that were set beforehand.", "check_of_the_search": "Of 139 random reactions that were searched again, with 2.5 times the effort and other random starts, 0 of 263 species and 2 of 32 saddles came out over 4 kJ/mol lower. The largest fall in a barrier was 41 kJ/mol (13%). The reaction enthalpies moved by a mean of 0.1 kJ/mol (0.04%). That leaves out 1 whose repeat hadn't ended.", "doubts": ["Some of these results are doubtful; see the notes after them."], "products_less_reactants": {"enthalpy_at_298_K_kJ_per_mol": {"ωB97M-V": 175.2, "PBE0-D3(BJ)": 181.5, "r²SCAN-D4": 191.5, "ωB97M(2)": 211.6, "CCSD(T)": 211.8}, "agreement": "The 5 values agree on its sign. They span 37 kJ/mol, or 21% of ωB97M-V's.", "its_parts_kJ_per_mol": {"ωB97M-V electronic energy": 187.4, "spin–orbit shift": -0.1, "PBE0-D3(BJ) zero-point energy": -14.3, "heating to 298 K": 2.2}, "PBE0-D3(BJ)_entropy_at_298_K_J_per_mol_K": 186, "ωB97M-V_Gibbs_energy_at_1_bar_kJ_per_mol": {"298 K": 120, "500 K": 83, "700 K": 47}, "D3(BJ)_dispersion's_part_of_PBE0's_value_kJ_per_mol": 26.0}, "the_broken_bond_in_PBE0-D3(BJ)": {"ligand": "NMe2", "distances_Å": {"Mo–N": 1.888}, "bond_order": 1.2, "relaxed_force_constant_N_per_m": 212, "ligand's_intrinsic_charge_e": 0.02, "ligand's_Bader_charge_e": -0.19, "electronic_energy_to_part_the_unrelaxed_fragments_kJ_per_mol": 311, "their_relaxation_afterwards_kJ_per_mol": {"the rest": -115, "the ligand": -3}}, "ceilings_on_the_rate": {"method": "A rough ceiling, as no path was searched: the equilibrium constant, times the rate at which the two products would rejoin if every collision of hard spheres 5 Å across did so, and at most kT/h. A barrier to rejoining, a change of spin or the need to line up makes the real rate lower, perhaps by powers of ten. It's the forward rate alone, in the high-pressure limit, so a small molecule at a reactor's pressure can be far slower, and a surface far faster. The rates aren't checked against measurements, and an error of 10 kJ/mol changes one 8-fold at 300 °C. The methods share their entropies, whose error can be tenfold too, and isn't in the spread.", "200 °C": {"log10_of_the_rate_per_s": {"ωB97M-V": 0.1, "PBE0-D3(BJ)": -0.6, "r²SCAN-D4": -1.7, "ωB97M(2)": -3.9, "CCSD(T)": -3.9}, "spread_across_methods_in_powers_of_ten": 4.0, "in_ωB97M-V": {"set_by": "the products' parting", "ΔH_kJ_per_mol": 173, "log10_of_the_prefactor_of_exp(−ΔH/RT)_per_s": 19.3}}, "300 °C": {"log10_of_the_rate_per_s": {"ωB97M-V": 3.4, "PBE0-D3(BJ)": 2.8, "r²SCAN-D4": 1.9, "ωB97M(2)": 0.1, "CCSD(T)": 0.1}, "spread_across_methods_in_powers_of_ten": 3.3, "in_ωB97M-V": {"set_by": "the products' parting", "ΔH_kJ_per_mol": 172, "log10_of_the_prefactor_of_exp(−ΔH/RT)_per_s": 19.1}}, "400 °C": {"log10_of_the_rate_per_s": {"ωB97M-V": 5.7, "PBE0-D3(BJ)": 5.2, "r²SCAN-D4": 4.5, "ωB97M(2)": 2.9, "CCSD(T)": 2.9}, "spread_across_methods_in_powers_of_ten": 2.8, "in_ωB97M-V": {"set_by": "the products' parting", "ΔH_kJ_per_mol": 171, "log10_of_the_prefactor_of_exp(−ΔH/RT)_per_s": 19.0}}}, "species": [{"species": "MoCl3(NMe2)2", "name": "trichlorobis(dimethylamido)molybdenum", "formula": "C4H12Cl3MoN2", "spin": "doublet", "⟨S²⟩_in_ωB97M-V": 0.777, "starts_relaxed": {"by the learned potential": 32, "by DFT, until clearly higher": 1}, "in_PBE0-D3(BJ)": {"bonds_to_the_centre": [{"ligand": "Cl", "count": 2, "distances_Å": {"Mo–Cl": 2.357}, "bond_order": 0.69, "relaxed_force_constant_N_per_m": 160, "ligand's_intrinsic_charge_e": -0.46}, {"ligand": "Cl", "count": 1, "distances_Å": {"Mo–Cl": 2.322}, "bond_order": 0.77, "relaxed_force_constant_N_per_m": 182, "ligand's_intrinsic_charge_e": -0.42}, {"ligand": "NMe2", "count": 2, "distances_Å": {"Mo–N": 1.887}, "bond_order": 1.2, "relaxed_force_constant_N_per_m": 214, "ligand's_intrinsic_charge_e": 0.02}], "angles_degrees": {"Cl–Mo–Cl": [86, 172], "Cl–Mo–N": [91, 94, 95, 130, 131], "N–Mo–N": [99]}, "centre's_charge_e": {"intrinsic": 1.29, "Bader": 2.12}, "centre's_intrinsic_spin_population": 1.07, "dipole_moment_D": 5.96, "highest_filled_level_eV": -6.58, "orbital_gap_eV": 3.15, "zero_point_energy_kJ_per_mol": 441.5, "entropy_at_298_K_J_per_mol_K": 540, "strongest_harmonic_infrared_bands_[cm⁻¹,km/mol]": [[346, 129], [394, 114], [598, 54], [984, 108], [3022, 136]], "atoms_Å": "Mo 0.000 0.000 0.000; Cl 1.314 0.401 -1.915; Cl -1.802 -0.134 -1.458; Cl -1.563 -0.428 1.711; C 0.586 2.803 0.378; N 0.674 1.480 0.957; C 0.992 1.482 2.366; H 1.558 3.302 0.454; H -0.157 3.405 0.911; H 0.312 2.746 -0.674; H 1.213 0.474 2.710; H 1.853 2.132 2.548; H 0.139 1.856 2.944; C 0.770 -2.693 0.699; N 1.217 -1.322 0.579; C 2.653 -1.173 0.611; H 1.076 -3.095 1.671; H -0.315 -2.751 0.631; H 1.213 -3.311 -0.089; H 3.093 -1.568 -0.311; H 2.928 -0.125 0.691; H 3.062 -1.728 1.462"}}, {"species": "MoCl3(NMe2)", "name": "trichloro(dimethylamido)molybdenum", "formula": "C2H6Cl3MoN", "spin": "triplet", "⟨S²⟩_in_ωB97M-V": 2.013, "spins_tried": ["singlet", "triplet"], "electronic_energies_of_other_low_spins_over_this_one_kJ_per_mol": {"broken-symmetry singlet (a mixture of spins, with ⟨S²⟩ = 0.86 in ωB97M-V)": {"ωB97M-V": 24.9, "PBE0-D3(BJ)": 27.5, "r²SCAN-D4": 31.3, "ωB97M(2)": 23.1}}, "starts_relaxed": {"by the learned potential": 34, "by DFT, until clearly higher": 3}, "in_PBE0-D3(BJ)": {"bonds_to_the_centre": [{"ligand": "Cl", "count": 3, "distances_Å": {"Mo–Cl": 2.272}, "bond_order": 0.86, "relaxed_force_constant_N_per_m": 236, "ligand's_intrinsic_charge_e": -0.39}, {"ligand": "NMe2", "count": 1, "distances_Å": {"Mo–N": 1.87}, "bond_order": 1.19, "relaxed_force_constant_N_per_m": 418, "ligand's_intrinsic_charge_e": -0.04}], "angles_degrees": {"Cl–Mo–Cl": [103, 123], "Cl–Mo–N": [103, 111]}, "centre's_charge_e": {"intrinsic": 1.17, "Bader": 1.87}, "centre's_intrinsic_spin_population": 1.8, "dipole_moment_D": 5.11, "highest_filled_level_eV": -6.22, "orbital_gap_eV": 3.58, "zero_point_energy_kJ_per_mol": 224.5, "entropy_at_298_K_J_per_mol_K": 446, "strongest_harmonic_infrared_bands_[cm⁻¹,km/mol]": [[407, 62], [426, 114], [977, 95], [3020, 52], [3077, 60]], "atoms_Å": "Mo 0.000 0.000 0.000; Cl -0.752 0.454 -2.095; Cl -0.104 2.025 1.017; Cl 2.130 -0.668 0.422; C -1.355 -2.390 0.477; N -1.236 -1.029 0.955; C -2.082 -0.692 2.076; H -0.682 -2.561 -0.372; H -2.375 -2.595 0.135; H -1.085 -3.104 1.261; H -1.923 0.343 2.367; H -1.854 -1.341 2.928; H -3.134 -0.831 1.810"}}, {"species": "NMe2", "name": "dimethylaminyl radical", "formula": "C2H6N", "smiles": "C[N]C", "spin": "doublet", "⟨S²⟩_in_ωB97M-V": 0.754}], "notes_on_the_results": {"doubts": ["ωB97M-V's reaction energy is 37 kJ/mol below CCSD(T)'s 224 (both electronic), so the main value is unsure."]}, "run_times": ["search over shapes, conformers and spins, with the learned potential OrbMol-v2, 3 runs (9 to 22 atoms): 11 to 142 s each on 4 vCPUs (AMD EPYC, Intel Xeon).", "PBE0-D3(BJ) relaxations and vibrations, in the DFT code, 2 runs (13 to 22 atoms): 696 to 809 s each on 8 vCPUs (AMD EPYC).", "single points in four functionals, with PBE0's charges and bond orders, in the DFT code, 3 runs (13 to 22 atoms): 166 to 323 s each on 8 vCPUs (AMD EPYC).", "PBE0-D3(BJ) relaxations and vibrations, in the DFT code (9 atoms): 16 s on 4 vCPUs (AMD EPYC).", "single points in four functionals, with PBE0's charges and bond orders, in the DFT code (9 atoms): 31 s on 4 vCPUs (AMD EPYC).", "PBE0 single points without and with spin–orbit coupling, in the DFT code (22 atoms): 137 s on 8 vCPUs (AMD EPYC).", "CCSD(T) in a triple-zeta basis, and MP2 in a quadruple-zeta one, in the DFT code (22 atoms): 198 s on one H200.", "PBE0 single points without and with spin–orbit coupling, in the DFT code, 2 runs (9 to 13 atoms): 23 to 119 s each on 4 vCPUs (AMD EPYC).", "CCSD(T) in a triple-zeta basis, and MP2 in a quadruple-zeta one, in the DFT code, in which at least one calculation stopped for want of memory (13 atoms): 300 s on 16 vCPUs (AMD EPYC).", "CCSD(T) in a triple-zeta basis, and MP2 in a quadruple-zeta one, in the DFT code (13 atoms): 707 s on 32 vCPUs (AMD EPYC).", "CCSD(T) in a triple-zeta basis, and MP2 in a quadruple-zeta one, in the DFT code (9 atoms): 28 s on 8 vCPUs (AMD EPYC).", "PBE0-D3(BJ) single points of the two unrelaxed fragments, in the DFT code (13 atoms): 16 s on 8 vCPUs (AMD EPYC)."]}